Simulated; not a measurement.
{"formula": "CaRuIn4", "space_group": "Pmma", "property": "plasma frequency and Fermi velocity", "method": {"name": "r²SCAN", "program": "The DFT code and BoltzTraP2 26.3.1", "known_error": "In our tests on 28 metals, its plasma frequencies missed the measured ones by 13% in the median and were mostly too high, most of all in the magnets Fe and FeSn, at 1.7 and 2.6 times the measured."}, "notes": ["BoltzTraP2 interpolated the bands from 6050 irreducible k-points. The sums over the Fermi surface are at 300 K, without spin–orbit coupling. The plasma frequency is Drude's, unscreened. All electrons are taken to have one mean free path λ, which isn't calculated. Correlations that make electrons heavier are left out."], "values": {"plasma_frequency_eV": 3.32, "rms_fermi_velocity_1e5_m_per_s": 4.08, "resistivity_times_mean_free_path_1e-16_ohm_m2": 20.1, "lowest_plasma_frequency_eV": 2.55, "highest_plasma_frequency_eV": 4.09, "resistivity_times_mean_free_path_along_best_axis_1e-16_ohm_m2": 14.2, "resistivity_times_mean_free_path_along_worst_axis_1e-16_ohm_m2": 32.6}, "structure": {"cell": {"a": 8.829, "b": 4.208, "c": 7.506}, "sites": [["Ca", "2e", 0.25, 0, 0.3986], ["Ru", "2e", 0.25, 0, 0.8103], ["In", "2a", 0, 0, 0], ["In", "2f", 0.25, 0.5, 0.0648], ["In", "4j", 0.0678, 0.5, 0.685]], "relaxed_in": "r²SCAN", "starting_structure": "a calculated one from the Alexandria database"}, "ground_state": {"method": "r²SCAN", "program": "dft", "energy_above_hull_meV_per_atom": 70, "magnetic_order": "none"}, "notes_on_the_results": {"notes": ["The plasma frequency is 4.09 eV along b, 3.13 along a and 2.55 along c, with a root mean square of 3.32. On their own k-mesh, these sums have 0.59 states per eV and atom at the Fermi level.", "The resistivity times λ is 14.2 × 10⁻¹⁶ Ω m² along b, 20.6 along a and 32.6 along c, with a harmonic mean of 20.1."]}, "run_times": {"this_property": ["r²SCAN single point with band energies, 15 runs (12 atoms, 168 k-points): from 12 s (bands at 60 k-points) to 62 s (bands at 1,513 k-points) on 16 vCPUs, summing to 8.1 min.", "BoltzTraP2, band interpolation and Boltzmann transport, 5 runs (12 atoms, 6 bands): from 3 s (60 irreducible k-points) to 33 s (2,280 irreducible k-points) on 4 vCPUs (AMD EPYC), summing to 53 s.", "BoltzTraP2, band interpolation and Boltzmann transport (12 atoms, 6 bands, 6,050 irreducible k-points): 2.3 min on 32 vCPUs (AMD EPYC).", "Together these used 3.4 vCPU-hours."]}}